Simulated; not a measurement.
{"formula": "Fe2Ni3", "space_group": "R-3m", "property": "magnetic ground state among collinear orders", "method": {"name": "r²SCAN", "program": "dft", "known_error": "On metals of V to Ni other than oxides and halides in our tests, it told rightly whether a magnet has a net moment or is an antiferromagnet in 82 of 96, made strong magnets' net moments 14% too large on average, and gave moments to 13 of 22 that have no magnetic order. Its competing phases and elements may have used any of our builds. Put on one zero, their energies agreed within 0.13 meV per atom in nine of ten, but about one magnetic run in fifty ended in another state."}, "notes": ["The moments are spins alone, and a site's is that within a sphere whose radius is about 0.4 of its atom's shortest bond.", "A label such as Ni1 counts that element's sites, in the structure's order.", "Moments that are too large can reverse the polarisation's sign, as they do in iron.", "r²SCAN puts the magnetic metals Cr, Fe and Co too low in energy beside many of their compounds, so one that has been made can seem unstable, most of all where that element is among its competing phases.", "In our tests r²SCAN made most magnetic metals' net moments too large, a few by over half. A weak moment can be several times too large, and even a large one may not be real."], "caution": "Some of these results are doubtful; see the notes after them.", "values": {"magnetic_order": "ferromagnetic", "kind_of_order_is_decided_in_this_method": true, "net_moment_μB_per_formula_unit": 7.8, "magnetisation_T": 1.64, "site_moments_μB": {"Fe": 2.91, "Ni1": 0.8, "Ni2": 0.79}, "spin_polarisation_at_fermi_level_percent": -66, "list_of_orders": [{"order": "parallel spins", "energy_meV_per_magnetic_atom": 0}, {"order": "spins opposed in none of the Fe–Fe pairs at 2.50 Å, none at 4.36 Å and all at 6.10 Å", "energy_meV_per_magnetic_atom": 13.4}, {"order": "spins opposed in none of the Fe–Fe pairs at 2.50 Å, all at 4.36 Å and none at 6.10 Å", "energy_meV_per_magnetic_atom": 35}, {"order": "spins opposed in none of the Fe–Fe pairs at 2.50 Å, all at 4.36 Å and all at 6.10 Å", "energy_meV_per_magnetic_atom": 44}]}, "measured": ["Measured on Fe0.4Ni0.6 (alloy, Fm-3m): saturation moment per atom 1.5 μB (magnetisation).", "Measured on Fe0.4Ni0.6 (alloy, Fm-3m): saturation moment per atom 1.45 μB."], "structure": {"cell": {"a": 2.501, "c": 30.642}, "sites": [["Fe", "6c", 0, 0, 0.4005], ["Ni", "3a", 0, 0, 0], ["Ni", "6c", 0, 0, 0.2]], "relaxed_in": "r²SCAN", "starting_structure": "a calculated one from the Alexandria database"}, "ground_state": {"method": "r²SCAN", "program": "dft", "energy_above_hull_meV_per_atom": 105}, "notes_on_the_results": {"notes": ["By their coarse meshes of k-points, the list's energies can be several meV off.", "The polarisation is averaged over about 0.1 eV, and is negative since it favours the minority spin.", "Another structure of this formula, one from Alexandria in space group C2/m, lies 63 meV per atom below the crystal.", "This is the lowest state found from 13 collinear starts. The list's distances and energies, per Fe or Ni atom, are from rougher runs with fewer k-points, on the structure relaxed from parallel spins. With the two compared states relaxed and with the full k-points, the best other state lies 12.0 meV per Fe or Ni atom higher. The list leaves out further states, from +84 up."]}}